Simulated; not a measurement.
{"formula": "MgPd2In4", "space_group": "R-3m", "property": "Bader charges", "method": {"name": "r²SCAN, with Bader's analysis of the density", "program": "our DFT code", "known_error": "In our tests on over 100 crystals, our DFT code's and VASP's mean charges of an element differed by 0.01 e in the median, and by about 0.3 e at most, in perchlorates, where our DFT code's match a calculation with all the electrons."}, "notes": ["Sites are numbered by element in the order of the structure's list, and are given only where an element's atoms differ by 0.05 e or more.", "A Bader charge is not an oxidation state: in a salt it's usually smaller, and in an alloy it also counts how the atoms share the space.", "Our own script averages the atoms' charges, and gives any maximum of the density on a bond between two like atoms of a non-metal or metalloid to those atoms.", "Electrons between the atoms, as in an electride, count as an atom's unless the density has a maximum there."], "structure": {"cell": {"a": 4.481, "c": 27.47}, "sites": [["Mg", "3a", 0, 0, 0], ["Pd", "6c", 0, 0, 0.0978], ["In", "6c", 0, 0, 0.1996], ["In", "6c", 0, 0, 0.3975]], "relaxed_in": "r²SCAN", "starting_structure": "a calculated one from the Alexandria database"}, "values": {"mean_charges_e": {"Mg": 1.46, "Pd": -1.15, "In": 0.21}, "charges_of_unlike_sites_e": {"In1": 0.44, "In2": -0.02}, "mean_basin_volumes_Å3": {"Mg": 8.7, "Pd": 24.3, "In": 25.5}}, "ground_state": {"method": "r²SCAN", "program": "our DFT code", "energy_above_hull_meV_per_atom": 67, "magnetic_order": "none"}, "run_times": {"this_property": ["Our DFT code, r²SCAN single point with Bader charges (7 atoms, 722 k-points): 22 s on 4 vCPUs (AMD EPYC)."]}}